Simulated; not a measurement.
{"title": "Selective deposition: the packing of a layer of PhCOOH [benzoic acid] on amorphous HfO₂ with 6.7 OH per nm²", "series": [{"series": "Selective deposition: a layer of PhCOOH [benzoic acid] on each surface", "what_changes": "the surface"}, {"series": "Selective deposition: a layer of each inhibitor on amorphous HfO₂ with 6.7 OH per nm²", "what_changes": "the inhibitor"}], "layer": "a layer of C₇H₅O₂ from PhCOOH, held by O–Hf bonds, in place of some of the face's OH", "equation": "PhCOOH + OH* → C₇H₅O₂* + H₂O", "notation": "A star marks what is bound to the surface.", "method": {"slab": "The slab was cut from a glass that the learned potential PET-MAD-S 1.6 quenched from the melt, and that r²SCAN+rVV10 relaxed to zero stress. Its lower part is held, and carries three split water molecules. That potential placed the water, and annealed the slab, and r²SCAN+rVV10 then chose among several forms. For this record DFT relaxed all but the 49 held atoms of the slab's 105 (Hf₂₈H₁₄O₆₃), in a periodic cell of 11.05 by 10.82 Å at 92° (1.19 nm²) that is 32.5 Å high.", "dft": "Plane-wave PAW DFT, with a cutoff of 540 eV (around which the plane waves fade out), the Γ point alone, Gaussian smearing of 0.01 eV and a dipole correction. Each gas is one molecule in a box, at the same cutoff. Structures were converged on r²SCAN+rVV10's own forces, nearly always to 0.04 eV/Å, and to 0.1 unless a doubt says otherwise, by our optimiser, in which a learned potential only chooses the next point. Each energy is then a single point with a search for lower electronic states, magnetic ones included. The values in HSE06-D3(BJ), optB88-vdW, rev-vdW-DF2 and ωB97M-V are such single points on r²SCAN+rVV10's structures, and not those methods' own minima or saddles.", "form": "Its form is the product of a first reaction on the clean face: condensation of its O–H with the face's O–H group. Our rule on r²SCAN+rVV10's rates picked it as the likeliest to last, of the forms that were calculated.", "search": "Molecules were added one at a time, from 549 starts in all, which the potential PET-MAD (PET-MAD-S 1.6, learned from r²SCAN without spin), with D3(BJ) added, relaxed and ranked. In that search each took the lowest site that was left, and the earlier ones kept theirs, though DFT may have preferred other sites at each coverage. The best were also annealed from 450 K with a second learned potential. At each listed coverage DFT took a few steps from the best few of each search, and relaxed the lowest. A lower packing may exist.", "lower_forms": "In r²SCAN+rVV10, a start from the packing of an inhibitor with other tails found the cell with 1 molecule 0.05 eV lower, the cell with 2 molecules 0.38 eV lower, the cell with 3 molecules 0.42 eV lower, the cell with 4 molecules 0.64 eV lower and the cell with 5 molecules 0.07 eV lower. DFT relaxed each such form, in which molecules or protons have moved, and perhaps some of the face's own atoms and bonds. The energies below are the lowest forms', but the structures, their other properties and the run times are the first search's."}, "known_errors": ["This method's transition states missed our check against measurements: r²SCAN+rVV10 put 18 of 19, mostly of small molecules on silicon and metals, lower against the gas than experiments do, and was off by 0.38 eV on average (76% of their mean size, or 3.7 decades in a rate at 250 °C), and rev-vdW-DF2 by 0.30 eV (59%). A second check judged r²SCAN+rVV10's mean errors by pass marks that we fixed beforehand. Its measurements are mostly of small molecules, and its desorptions mostly of weakly bound ones, near 200 K. The 55 free-energy barriers to desorption from metals were 22% off, mostly too high, which passes, but is no better than guessing one value for all (rev-vdW-DF2 was 30% off, mostly too low, and misses). Without Au and Ag r²SCAN+rVV10's error is 32%, which would miss. The 31 on bare oxides and graphite were 18% off, which passes (rev-vdW-DF2 was 29% off, and misses). The 20 prefactors of desorption were 1.5 decades off, mostly too high, which only just passes, but is no better than guessing one value for all. The 16 free-energy barriers to a first reaction on metals were 26% off, mostly too low, which misses (rev-vdW-DF2 was 26% off, mostly too low, and misses). The 14 free-energy barriers to a layer's decomposition on metals were 51% off, mostly too high, which misses, and is no better than guessing one value for all (rev-vdW-DF2 was 50% off, and misses). The worst was four times too high, in a perfect layer that left its fragments no free site, and 3 more layers gave no value. The 10 chances that a precursor reacts at a collision were 4.2 decades off, too high in 8, which misses, and is no better than guessing one value for all (rev-vdW-DF2 was 4.0 decades off, too high in 8, and misses). About half of those references are our estimates from the dose that saturates a face, whereas the calculation is for its best site. The 12 chances that H₂ or CH₄ reacts at a collision with a metal were 1.6 decades off, too high in 12, which passes (rev-vdW-DF2 was 1.0 decades off, too high in 10, and passes). The 43 full layers' densities were 27% off, which misses. On metals the outcome was right for 42 of 43 molecules that react on heating, and 18 of 27 that leave whole, which misses. Another 5 of its slowest cases hadn't ended. No rate was checked for a precursor of Mo, Ru or Hf, on a native oxide, or for any precursor on a layer.", "Of 30 random early layers that were searched again, twice as hard and from another seed, 28 (nine on conductors) were compared in r²SCAN+rVV10, as the other two had since been given another form. The full layer's count changed in 10 (36%), by one molecule in seven and by two in three, so its density is rough. At the same coverage the mean energy of adding moved by 0.05 eV on average (4% of its mean size), either way. The first molecule's moved by over 0.1 eV in five, and by 0.69 eV (32%) at most.", "This is one patch of 1.2 nm² of one glass, whose sites differ from each other and from other patches'.", "Every molecule takes one form, that of the first on the clean face, and counts only if it lies about as close to the face as that. Later reactions, such as further bonds to the face or cross-links, are left out, as are the barriers to adding each molecule. The cell holds a whole number of molecules, so the density comes in steps of 0.84 per nm². A real layer has disorder and gaps that so small a cell can't show.", "Energies are electronic ones, extrapolated to no smearing, with no zero-point, thermal or entropy terms and no spin–orbit coupling. They hold for this slab and coverage, and the slab's size wasn't varied for this case.", "These are calculated steps on ideal slabs, and no forecast of whether or where a film grows, even where the methods agree. A rule that we built on such steps called 22 of 50 published cases of selective deposition rightly (44%), where always saying “no selectivity” gets 25."], "doubts": ["Some of these results are doubtful; see the notes after them."], "coverages": {"about": "An energy of adding is the equation's, for each molecule that was added since the row before, and is negative where that is favourable. Heights are those of each molecule's top atom above the clean face's four highest heavy atoms. The hidden share and the widest opening (a circle's diameter) are of the molecules' van der Waals spheres, seen from straight above. The spacing is the mean distance to the nearest molecule's foot. Charges are Bader's, for each molecule's largest fragment. All but the energies are r²SCAN+rVV10's.", "in_order": [{"molecules": 0, "per_nm2": 0.0, "protons_on_the_face": {"O–H": 8}, "dipole_e_Å": 0.45, "levels_from_the_vacuum_eV": {"highest_filled": -5.68, "lowest_empty": -1.4}}, {"molecules": 1, "per_nm2": 0.8, "bonds_to_the_face": {"O–Hf": {"for_each_molecule": 2.0, "mean_Å": 2.29}, "C–Hf": {"for_each_molecule": 1.0, "mean_Å": 2.65}}, "hydrogen_bonds": {"the face's O–H to its O": {"for_each_molecule": 1.0, "mean_Å": 1.86}}, "heights_Å": [4.8], "spacing_Å": 10.8, "hidden_share": 0.2, "widest_opening_Å": 8.4, "charge_e": -0.75, "protons_on_the_face": {"O–H": 7}, "dipole_e_Å": 0.72, "levels_from_the_vacuum_eV": {"highest_filled": -5.31, "lowest_empty": -2.16}}, {"molecules": 2, "per_nm2": 1.7, "bonds_to_the_face": {"O–Hf": {"for_each_molecule": 1.5, "mean_Å": 2.22}, "C–Hf": {"for_each_molecule": 0.5, "mean_Å": 2.64}}, "hydrogen_bonds": {"the face's O–H to its O": {"for_each_molecule": 1.0, "mean_Å": 1.74}}, "heights_Å": [4.7, 6.6], "spacing_Å": 3.0, "hidden_share": 0.39, "widest_opening_Å": 6.5, "charge_e": -0.75, "protons_on_the_face": {"O–H": 6}, "dipole_e_Å": 0.61, "levels_from_the_vacuum_eV": {"highest_filled": -5.45, "lowest_empty": -1.96}}, {"molecules": 3, "per_nm2": 2.5, "bonds_to_the_face": {"O–Hf": {"for_each_molecule": 2.0, "mean_Å": 2.25}, "C–Hf": {"for_each_molecule": 0.3, "mean_Å": 2.7}}, "hydrogen_bonds": {"the face's O–H to its O": {"for_each_molecule": 0.3, "mean_Å": 1.54}}, "heights_Å": [4.9, 5.1, 7.4], "spacing_Å": 3.9, "hidden_share": 0.58, "widest_opening_Å": 4.9, "charge_e": -0.75, "protons_on_the_face": {"O–H": 5}, "dipole_e_Å": 0.93, "levels_from_the_vacuum_eV": {"highest_filled": -5.11, "lowest_empty": -2.04}}, {"molecules": 4, "per_nm2": 3.3, "bonds_to_the_face": {"O–Hf": {"for_each_molecule": 1.8, "mean_Å": 2.18}, "C–Hf": {"for_each_molecule": 0.2, "mean_Å": 2.62}}, "hydrogen_bonds": {"the face's O–H to its O": {"for_each_molecule": 0.2, "mean_Å": 1.54}}, "heights_Å": [4.9, 5.1, 5.3, 7.4], "spacing_Å": 3.8, "hidden_share": 0.75, "widest_opening_Å": 3.0, "charge_e": -0.74, "protons_on_the_face": {"O–H": 4}, "dipole_e_Å": 0.92, "levels_from_the_vacuum_eV": {"highest_filled": -5.13, "lowest_empty": -1.98}}, {"molecules": 5, "per_nm2": 4.2, "bonds_to_the_face": {"O–Hf": {"for_each_molecule": 2.0, "mean_Å": 2.23}, "C–Hf": {"for_each_molecule": 0.2, "mean_Å": 2.66}}, "hydrogen_bonds": {"the face's O–H to its O": {"for_each_molecule": 0.4, "mean_Å": 1.8}}, "heights_Å": [3.5, 4.4, 4.9, 5.2, 7.4], "spacing_Å": 3.3, "hidden_share": 0.98, "widest_opening_Å": 0.6, "charge_e": -0.74, "protons_on_the_face": {"O–H": 3}, "dipole_e_Å": 0.69, "levels_from_the_vacuum_eV": {"highest_filled": -5.44, "lowest_empty": -2.2}}, {"molecules": 6, "per_nm2": 5.0, "is": "the full layer", "bonds_to_the_face": {"O–Hf": {"for_each_molecule": 2.2, "mean_Å": 2.24}, "C–Hf": {"for_each_molecule": 0.3, "mean_Å": 2.66}}, "hydrogen_bonds": {"the face's O–H to its O": {"for_each_molecule": 0.2, "mean_Å": 2.09}}, "heights_Å": [4.7, 4.9, 5.1, 5.3, 5.6, 8.0], "spacing_Å": 3.3, "hidden_share": 0.98, "widest_opening_Å": 0.9, "charge_e": -0.74, "protons_on_the_face": {"O–H": 2}, "dipole_e_Å": 1.03, "levels_from_the_vacuum_eV": {"highest_filled": -5.0, "lowest_empty": -1.75}}, {"molecules": 7, "per_nm2": 5.9, "is": "one more than the full layer", "bonds_to_the_face": {"O–Hf": {"for_each_molecule": 2.0, "mean_Å": 2.21}, "C–Hf": {"for_each_molecule": 0.1, "mean_Å": 2.69}}, "heights_Å": [4.6, 4.9, 4.9, 5.4, 5.8, 6.4, 8.0], "spacing_Å": 3.1, "hidden_share": 0.99, "widest_opening_Å": 0.4, "charge_e": -0.75, "protons_on_the_face": {"O–H": 1}, "dipole_e_Å": 1.17, "levels_from_the_vacuum_eV": {"highest_filled": -4.8, "lowest_empty": -1.99}}]}, "full_layer": {"criterion": "By our own criterion the layer is full once further molecules would each gain over 1.0 eV less than the first, on average. That is, roughly and within bounds of our own, how much more weakly a molecule could bind and still be taken up and stay at 200 °C.", "molecules": 6, "per_nm2": 5.0, "count_by_each_method_among_the_listed_coverages": {"r²SCAN+rVV10": 6, "rev-vdW-DF2": 6, "optB88-vdW": 6, "HSE06-D3(BJ)": 6, "ωB97M-V": 6}}, "values": [{"quantity": "the energy of adding the first molecule", "eV": {"r²SCAN+rVV10": -0.8, "rev-vdW-DF2": -0.66, "optB88-vdW": -0.79, "HSE06-D3(BJ)": -0.84, "ωB97M-V": -0.83}, "agreement": "The slab's 5 methods with dispersion agree on the sign, and span 0.18 eV, or 22% of r²SCAN+rVV10's value."}, {"quantity": "the mean energy of adding a molecule, up to the full layer", "eV": {"r²SCAN+rVV10": -0.65, "rev-vdW-DF2": -0.53, "optB88-vdW": -0.74, "HSE06-D3(BJ)": -0.71, "ωB97M-V": -0.74}, "agreement": "The slab's 5 methods with dispersion agree on the sign, and span 0.21 eV, or 32% of r²SCAN+rVV10's value."}], "structure": {"about": "The full layer as r²SCAN+rVV10 relaxed it, in Å, without the hydrogens on carbon. The vacuum lies along +z.", "cell_in_the_plane": [[11.05, 0.0], [-0.3, 10.82]], "molecules": ["O 7.19 7.94 17.06; C 6.71 7.76 18.21; O 5.68 7.07 18.43; C 7.38 8.40 19.36; C 8.53 9.15 19.15; C 9.16 9.76 20.23; C 8.66 9.59 21.51; C 7.52 8.82 21.72; C 6.87 8.24 20.64", "O 5.28 4.83 19.79; C 4.41 5.57 20.36; O 3.54 6.15 19.67; C 4.44 5.75 21.84; C 5.36 5.04 22.60; C 5.40 5.22 23.98; C 4.52 6.12 24.59; C 3.61 6.83 23.82; C 3.57 6.65 22.44", "O 6.51 0.23 17.01; C 7.38 0.85 17.75; O 8.47 1.17 17.22; C 7.11 1.17 19.16; C 6.19 0.42 19.89; C 6.02 0.67 21.24; C 6.74 1.68 21.86; C 7.64 2.44 21.12; C 7.84 2.18 19.78", "O 3.85 1.01 17.59; C 3.34 -0.16 17.67; O 3.26 -0.94 16.69; C 2.80 -0.62 18.97; C 1.94 -1.71 19.00; C 1.39 -2.11 20.21; C 1.73 -1.46 21.39; C 2.60 -0.38 21.36; C 3.11 0.06 20.15", "O 9.91 4.45 16.78; C 9.08 4.97 17.57; O 7.90 5.34 17.25; C 9.53 5.24 18.96; C 10.89 5.34 19.23; C 11.33 5.59 20.52; C 10.42 5.74 21.55; C 9.05 5.67 21.29; C 8.61 5.42 19.99", "O 12.47 2.75 17.22; C 13.16 3.17 18.19; O 14.19 3.88 18.00; C 12.74 2.82 19.56; C 11.49 2.25 19.79; C 11.08 2.03 21.10; C 11.90 2.38 22.17; C 13.16 2.90 21.93; C 13.59 3.11 20.63"], "atoms_of_the_face_that_they_are_bonded_to": "Hf 4.53 5.45 17.72; Hf 10.31 5.16 14.68; Hf 2.31 10.16 14.66; Hf 7.49 6.62 15.37; Hf 7.96 0.22 15.22; Hf 4.92 1.93 15.99; Hf 1.76 3.19 15.14"}, "notes_on_the_results": {"doubts": ["The layer with a hole lies 0.3 eV above the best packing of as many molecules, and one of its face's atoms is 2.2 Å from its place on the clean face. So the hole may be more reactive than a site that was never filled."]}, "run_times": ["search for a layer's packing with the learned potential PET-MAD and D3(BJ), 7 runs (119 to 203 atoms): 460 to 850 s each on 32 vCPUs (AMD EPYC).", "r²SCAN+rVV10 relaxation, with the learned potential PET-MAD choosing the steps, 3 runs (105 to 165 atoms): 23 to 407 s each on 16 vCPUs (AMD EPYC, Intel Xeon).", "r²SCAN+rVV10 single point, with a search for lower electronic states, 10 runs (105 to 189 atoms): 104 to 480 s each on 16 vCPUs (AMD EPYC, Intel Xeon).", "anneals by molecular dynamics, and relaxations with a learned potential, and not DFT, 7 runs (117 to 189 atoms): 127 to 188 s each on one shared H100.", "r²SCAN+rVV10 start of a relaxation, with the learned potential PET-MAD choosing the steps, 35 runs (117 to 189 atoms): 53 to 336 s each on 16 vCPUs (AMD EPYC, Intel Xeon).", "r²SCAN+rVV10 relaxation of a molecule in the DFT code, with the learned potential PET-MAD choosing the steps, 2 runs (3 to 15 atoms): 21 to 28 s each on 8 vCPUs (AMD EPYC).", "r²SCAN+rVV10 single point of a molecule in the DFT code, with a search for lower electronic states, 2 runs (3 to 15 atoms): 21 to 41 s each on 8 vCPUs (AMD EPYC, Intel Xeon).", "search for a layer's weakest molecule with the learned potential PET-MAD and D3(BJ) (189 atoms): 164 s on 16 vCPUs (Intel Xeon).", "rev-vdW-DF2 single point, with a search for lower electronic states, 9 runs (105 to 189 atoms): 49 to 317 s each on 16 vCPUs (AMD EPYC, Intel Xeon).", "optB88-vdW single point, with a search for lower electronic states, 9 runs (105 to 189 atoms): 69 to 199 s each on 16 vCPUs (AMD EPYC, Intel Xeon).", "HSE06-D3(BJ) single point, with a search for lower electronic states (105 atoms): 21 s on one H200.", "ωB97M-V single point, with a search for lower electronic states (105 atoms): 47 s on one H200.", "HSE06-D3(BJ) single point, with a search for lower electronic states, 8 runs (117 to 189 atoms): 569 to 2,774 s each on 16 vCPUs (AMD EPYC, Intel Xeon).", "ωB97M-V single point, with a search for lower electronic states, 8 runs (117 to 189 atoms): 1,641 to 4,479 s each on 16 vCPUs (AMD EPYC, Intel Xeon).", "rev-vdW-DF2 single point of a molecule in the DFT code, with a search for lower electronic states, 2 runs (3 to 15 atoms): 17 to 83 s each on 8 vCPUs (AMD EPYC, Intel Xeon).", "optB88-vdW single point of a molecule in the DFT code, with a search for lower electronic states, 2 runs (3 to 15 atoms): 27 to 86 s each on 8 vCPUs (AMD EPYC, Intel Xeon).", "HSE06-D3(BJ) single point of a molecule in the DFT code, with a search for lower electronic states, 2 runs (3 to 15 atoms): 12 to 127 s each on 8 vCPUs (Intel Xeon).", "ωB97M-V single point of a molecule in the DFT code, with a search for lower electronic states, 2 runs (3 to 15 atoms): 56 to 406 s each on 8 vCPUs (AMD EPYC, Intel Xeon)."]}